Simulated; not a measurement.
{"formula": "BaMn2(P2O7)2", "space_group": "P-1", "property": "relaxed structure and formation energy", "method": {"name": "r²SCAN+U (U = 1.7 eV on Mn)", "program": "dft", "known_error": "On oxides and halides with a U in our tests, it missed measured formation enthalpies by 0.03 eV per atom and volumes by 1% on average. Its competing phases and elements may have used any of our builds. Put on one zero, their energies agreed within 0.13 meV per atom in nine of ten, but about one magnetic run in fifty ended in another state."}, "notes": ["A learned potential took the relaxation's first steps, and DFT finished it. No distortion of lower symmetry was looked for, except any that an order of spins or orbitals brings, so the crystal may be unstable against one.", "The hull is built from a list of measured and predicted phases of these elements, in the same method. Most of those were relaxed by a learned potential and then loosely by DFT, which in a few left the potential's cell as it was.", "The energies of the metals with a U, and of O₂, F₂ and Cl₂, each have a shift that is fitted to measured formation enthalpies.", "A label such as P1 counts that element's sites, in the structure's order.", "The formation energy is relative to bcc Ba, Mn's fitted energy, black P (measured enthalpies usually start from red P or else from white P, which lies higher) and O₂'s fitted energy.", "Our list of phases has no other structure of this formula, so none was compared.", "In our tests on oxides, the gap in r²SCAN with a U missed measured ones by 0.5 eV on average, and was about as often too wide as too narrow.", "r²SCAN+U can choose the wrong magnetic order, or give one to a crystal that really has none."], "caution": "Some of these results are doubtful; see the notes after them.", "structure": {"cell": {"a": 6.038, "b": 6.101, "c": 8.196, "alpha": 96.87, "beta": 100.2, "gamma": 105.08}, "sites": [["Ba", "1a", 0, 0, 0], ["Mn", "2i", 0.3798, 0.6918, 0.2324], ["P", "2i", 0.1764, 0.4697, 0.8028], ["P", "2i", 0.4797, 0.2448, 0.3356], ["O", "2i", 0.0726, 0.6872, 0.269], ["O", "2i", 0.2028, 0.647, 0.9546], ["O", "2i", 0.2558, 0.6036, 0.6566], ["O", "2i", 0.3164, 0.3664, 0.2372], ["O", "2i", 0.3288, 0.3059, 0.836], ["O", "2i", 0.4339, 0.0157, 0.2172], ["O", "2i", 0.4532, 0.2299, 0.5105]], "relaxed_in": "r²SCAN+U (U = 1.7 eV on Mn)", "before_relaxation": {"source": "a guess, made by putting other elements into another crystal's structure, and relaxing or resizing it with learned potentials", "space_group": "P-1", "cell": {"a": 6.072, "b": 6.135, "c": 8.286, "alpha": 96.9, "beta": 100.25, "gamma": 104.94}, "sites": [["Ba", "1a", 0, 0, 0], ["Mn", "2i", 0.3776, 0.6858, 0.2324], ["P", "2i", 0.1811, 0.4745, 0.8071], ["P", "2i", 0.4819, 0.2423, 0.3354], ["O", "2i", 0.0687, 0.6757, 0.2625], ["O", "2i", 0.2132, 0.6453, 0.961], ["O", "2i", 0.2567, 0.6148, 0.6665], ["O", "2i", 0.3193, 0.3623, 0.2372], ["O", "2i", 0.329, 0.307, 0.8316], ["O", "2i", 0.4283, 0.0095, 0.224], ["O", "2i", 0.4666, 0.2405, 0.5113]]}}, "values": {"formation_energy_eV_per_atom": -2.559, "energy_above_hull_meV_per_atom": 0, "band_gap_eV": 1.52, "gap_is_direct": false, "least_direct_gap_eV": 1.65, "density_g_per_cm3": 3.5, "volume_Å3_per_atom": 13.45, "magnetic_order": "antiferromagnetic", "kind_of_order_is_decided_in_this_method": true, "net_moment_μB_per_formula_unit": 0.0, "dimensions_of_bonding": 3, "is_polar": false, "nearest_neighbours_Å": {"P–O": 1.48, "Mn–O": 1.92, "Ba–O": 2.76}, "neighbours": {"Ba": "10 O at 2.76 to 3.13 Å", "Mn": "6 O at 1.92 to 2.29 Å [MnO₆ octahedron, uneven bonds, angles 82 to 95°]", "P1 and P2": "4 O at 1.48 to 1.61 Å", "O1, O4, O5 and O6": "1 P at 1.53 to 1.55 Å, 1 Mn at 1.92 to 1.94 Å (P–O–Mn 127 to 138°) and 1 Ba at 2.80 to 3.13 Å", "O2": "1 P at 1.50 Å, 1 Mn at 2.29 Å (P–O–Mn 133°) and 1 Ba at 2.76 Å", "O3": "2 P at 1.60 and 1.61 Å (124° apart)", "O7": "1 P at 1.48 Å and 1 Mn at 2.11 Å (P–O–Mn 147°)"}, "shortest_distances_of_other_pairs_Å": {"Ba–P": 3.48, "Ba–Mn": 3.74}, "lowest_mixture_of_other_formulas": [{"formula": "MnPO4", "space_group": "P2_1/c", "share_of_atoms": 0.571, "formation_energy_eV_per_atom": -2.34, "structure_is_by_analogy": true}, {"formula": "BaP2O6", "space_group": "P2_1/c", "share_of_atoms": 0.429, "formation_energy_eV_per_atom": -2.836, "structure_is_from": "the Materials Project"}], "energy_above_that_mixture_meV_per_atom": -7}, "notes_on_the_results": {"notes": ["Through its 10 O, Ba shares faces with 2 Mn, edges with 4 P, and corners with 4 Mn and 2 P. Through its 6 O, Mn shares a face with 1 Ba, and corners with 2 Ba and 6 P. Through its 4 O, P1 shares an edge with 1 Ba, and corners with 1 Ba, 3 Mn and 1 P (P–O–P 124°). Through its 4 O, P2 shares an edge with 1 Ba, and corners with 3 Mn and 1 P (P–O–P 124°).", "The relaxed crystal is itself among the listed phases, one built by analogy with a form of BaFe₂P₄O₁₄.", "Occupations of the d shells' natural orbitals, out of 1 for each spin, with U = 1.7 eV on Mn: Mn, majority 1.00, 0.99 × 3, 0.41 and minority 0.23, 0.13, 0.08, 0.06, 0.05.", "The electrons with a U may settle in several states, and this is the lowest that a search found in this cell.", "The band gap is indirect, from the zone-boundary point k = (0.5, −0.5, 0) to Γ. The least direct gap lies at Γ. Here k is in the reciprocal axes of the conventional cell."]}, "run_times": {"relaxation_and_ground_state": ["The learned potential PET-OMat, first guess at the structure, which DFT may not use (21 atoms): 10 s on 4 vCPUs (AMD EPYC).", "r²SCAN+U single point, 25 runs (spin-polarised): from 9 s (21 atoms, 36 k-points, light settings) to 48 s (21 atoms, 144 k-points) on 16 vCPUs (AMD EPYC), summing to 6.7 min.", "r²SCAN+U single point, 2 runs (21 atoms, 18 k-points, spin-polarised, light settings): 17 to 25 s each on 4 vCPUs (AMD EPYC).", "r²SCAN+U search for the lowest filling of the orbitals, 2 runs (21 atoms, 12 k-points, spin-polarised, light settings): 21 to 36 s each on 4 vCPUs (AMD EPYC).", "r²SCAN+U relaxation (21 atoms, 36 k-points, spin-polarised, 7 steps): 20 s on 16 vCPUs (AMD EPYC).", "r²SCAN+U single point with band energies, 2 runs (21 atoms, 144 k-points, spin-polarised): 55 s (bands at 36 k-points) and 74 s (bands at 143 k-points) on 16 vCPUs (AMD EPYC).", "Together these used 2.6 vCPU-hours."]}}